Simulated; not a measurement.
{"formula": "TaNbFe4", "space_group": "F-43m", "property": "magnetocrystalline anisotropy and orbital moments", "method": {"name": "r²SCAN with spin–orbit coupling, by second variation with a local stand-in for r²SCAN's exchange–correlation kernel in the spins' response", "program": "dft", "known_error": "We haven't tested its orbital moments against measurements."}, "notes": ["Orbital moments are means over a site's atoms, within atomic spheres, in second variation, and positive where parallel to the atom's spin.", "The finest k-mesh has 512 points, with 57 empty bands and a smearing of 0.1 eV.", "The remaining notes are on the crystal's structure and ground state.", "r²SCAN puts the magnetic metals Cr, Fe and Co too low in energy beside many of their compounds, so one that has been made can seem unstable, most of all where that element is among its competing phases.", "r²SCAN can give a metal moments that are too large, or that the real one lacks, and can choose the wrong order."], "structure": {"cell": {"a": 6.874}, "sites": [["Ta", "4a", 0, 0, 0], ["Nb", "4c", 0.25, 0.25, 0.25], ["Fe", "16e", 0.6249, 0.6249, 0.6249]], "relaxed_in": "r²SCAN", "starting_structure": "a calculated one from the Alexandria database"}, "values": {"anisotropy_constant_MJ_per_m3": null, "spin_magnetisation_T": 1.23, "orbital_moments_μB": {"spins along a": {"Ta": 0.016, "Nb": -0.016, "Fe": 0.045}}}, "ground_state": {"method": "r²SCAN", "program": "dft", "energy_above_hull_meV_per_atom": 6, "magnetic_order": "ferromagnetic"}, "notes_on_the_results": {"notes": ["Spin–orbit coupling is added to the collinear state by second variation. In r²SCAN the spin moments within atomic spheres are Ta −0.29, Nb −0.20, Fe 2.44 μB.", "The crystal and its order are cubic, so to second order in the coupling no direction is favoured. The fourth-order constant that is left isn't calculated. In a metal it is usually some hundredths of a MJ/m³, but can be much more where an atom has a large orbital moment."]}, "run_times": {"this_property": ["r²SCAN single point with force-theorem magnetic anisotropy (6 atoms, 8×8×8 k-mesh, spin-polarised): 36 s on 4 vCPUs (AMD EPYC)."]}}